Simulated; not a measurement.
{"property": "capture of carriers at a defect's level", "host": "monoclinic HfO₂", "formula": "HfO2", "space_group": "P2_1/c", "defect": "Al on a site of Hf next to W on a site of Hf", "symbol": "Al_Hf–W_Hf", "level": "(+1/0)", "series": ["Capture at the levels of Al_Hf–W_Hf in monoclinic HfO₂", "Capture at the (+1/0) level of Al_Hf in monoclinic HfO₂, alone and with a neighbouring defect", "Capture at the (+1/0) level of W_Hf in monoclinic HfO₂, alone and with a neighbouring defect"], "method": "Every value is calculated by DFT, and not measured, in our plane-wave PAW DFT code. Each is under its method's name: the screened hybrid HSE06; DD-r²SCAN, which is r²SCAN with a share of 1/ε∞ = 0.22 of unscreened exact exchange; the middle-range hybrid HISS; or plain r²SCAN, whose gap is too narrow. The cell has 144 sites, on r²SCAN's lattice, with one mean-value k-point and smooth cutoffs centred on 510 eV (HSE06 and HISS) and 540 eV (DD-r²SCAN and r²SCAN). Each charge's start came from a search of many sites, shapes and spins in r²SCAN and HSE06, on an earlier build. HSE06 relaxed those starts. To find two states that a downhill path joins, one charge's structure is then given the other charge and relaxed. Each method relaxed both states at those spins, and followed each along the line through the minima, with closed shells kept unpolarised. Lower electronic states were searched for at both minima's structures, and not at the other points. The points take a looser SCF tolerance than the default, which moved a test's energy by under 0.2 meV. Where the carrier leaves its orbital on the defect, the difference of the two curves is extended as a straight line. Levels have Kumagai and Oba's correction (Phys. Rev. B 89, 195205), and count from that method's own band edges. The ions beyond the cell are added, as a second vibration that a point charge displaces, to the relaxation energies, Huang–Rhys factors, light, barriers and cross-sections. Cross-sections follow Alkauskas, Yan and Van de Walle (Phys. Rev. B 90, 075202), on each method's anharmonic curves. All take HSE06's electron–phonon coupling with the bands within 26 meV of the edge, uncorrected for the cell's charge, and a point charge's Sommerfeld factor at HSE06's harmonic mean mass. That analysis is by our own code. There is no spin–orbit coupling, dispersion term, vibrational entropy or narrowing of the gap by vibrations.", "lab_check": {"result": "This kind missed most of the marks that were set before it was compared with measurements. Only its levels passed. The figures are HSE06's, mostly for Si, Ge and GaN, and no gate oxide or silicon nitride was checked.", "levels": "Passed in HSE06 and DD-r²SCAN, and missed in the other two. 55 of 57 were found, and missed by 0.13 eV on average (10% of the gap), and by up to 0.67. DD-r²SCAN's missed by 0.13, HISS's by 0.18 and r²SCAN's by 0.28. Differences within a host missed by 0.14 eV, which is 90% of their mean size, though those over 0.2 eV had the right sign in 93% of pairs. The only three in oxides (Ga₂O₃ and ZnO) were all about 0.4 eV too shallow (34 to 71% of their depth). HSE06's gaps of GaN and AlN are 8% too narrow, and the other hybrids' 5 to 16% too wide. Oxides' gaps may be further off.", "relaxation_energies": "Missed. 20 were too large by 0.17 eV on average (53% of the measured mean), as an offset and not a factor, and the other hybrids' were larger still. In GaN about 0.07 eV of that comes from how the measured ones are defined. Changes within a host were good to 28%, and those over 0.1 eV had the right sign in 96% of pairs. Ten phonon energies were 37% too low, largely as they leave out the ions beyond the cell.", "light": "Missed. All 16 energies were too low, by 0.45 eV on average (17%; DD-r²SCAN's missed by 12% and HISS's by 11%) and by up to 1.3 in ZnO, though changes over 0.2 eV within a host all had the right sign. Ten widths in GaN were within 11% on average, but their order was unreliable.", "cross_sections": "Missed badly. 30 of 44 got a value. The 16 that release under three times their relaxation energy were off by a median factor of 10, and by up to 10⁵. The other 14 were off by a median factor of about 6,000, and by up to 10¹⁰ or more, nearly all too low, as were all 7 at attractive centres.", "barriers": "Missed. The cross-sections' own had a value for only 11, which missed by 0.02 eV on average, or as much as their size. Of the 16 classical barriers on the curves, 8 were under 0.1 eV, and the rest were 0.12 to 2.3 eV. So a high barrier or a small cross-section here doesn't show that the real capture is slow."}, "known_error": "A random sample, of 69 levels of 25 defects, was repeated in HSE06 in a cell about twice as large, at one k-point. In gaps over 2 eV the levels moved by 0.3% of the gap on average, the relaxation energies by 1.5% of their mean and the barriers by 5% of theirs. In narrower gaps those were 1.3%, 7% and 27%, the last mostly in a few cases. Cross-sections typically moved under twofold, but at worst by over 10⁵ (in Ge). By the later, fuller set of those repeats, about one in nine distances between the minima, and one in seven Huang–Rhys factors, moved by 10% or more. Searching 26 crossings in all coordinates changed their barriers by about 20% of their mean, and lowered 5 by over 0.1 eV. In a small cell, VASP's HSE06 repeated 172 sums of the two relaxation energies to 0.3% of their mean in the wider gaps, and to 0.5% in the narrower. In one more it ended in another electronic state, and was 55% higher. A barrier that rests on an extended curve is rough. Searching 61 defects again, with three times the random moves, found a lower state at 7 of their 183 stable charges (4%).", "definitions": "Q is the mass-weighted distance along the straight line from the higher charge's minimum (x = 0) to the lower's (x = 1). A charge's relaxation energy is its energy at the other's structure above its own minimum. Its phonon energy is from the cell's curvature along Q about that minimum, and its Huang–Rhys factor counts the phonons in its relaxation. A barrier on the curves is the least classical energy at which the two states meet, with the carrier at its band's edge. Tunnelling or a crossing off the line can make a real activation energy far lower, and a repulsive centre's field adds to it. Marcus's is (released − λ)²/4λ, for the mean relaxation energy λ, where the two are within twofold. A capture is inverted if it releases more than the final charge's relaxation energy. Light's energies are vertical ones, between the level and that band's edge. They're given where they lie in the gap and both charges keep the carrier on the defect, and don't show that it glows. A width is at half height, for a Gaussian. It takes one vibration along the line for all those in the cell, and so is narrower than they would give wherever soft and stiff ones both take part. A cross-section is for direct capture by many phonons alone, into one final structure, and is the coefficient over √(3kT/m), with the density-of-states mass. It leaves out capture through excited or hydrogen-like states, other vibrations, Auger capture and light, so a real one can be far larger. The carrier is taken to be in its band, though many oxides trap holes by themselves. A host's atom between the sites, with an empty site beside it, has sometimes just swung aside by about 1 Å, with its bonds whole. A small v is a vacancy.", "notes_with_values_in_HSE06_unless_they_name_another_method": ["In this host HSE06 traps a hole with no defect, about 0.11 eV from its band's edge. So a defect binds one only by as much as its level is deeper than that.", "Some of these results are doubtful; see the notes after them."], "band_gap_eV": {"HSE06": 5.72, "DD-r²SCAN": 6.58, "HISS": 6.58, "r²SCAN": 4.59}, "level_above_valence_band_eV": {"HSE06": 3.18, "DD-r²SCAN": 3.51, "HISS": 3.53, "r²SCAN": 2.57}, "distance_between_the_minima_u½Å": {"HSE06": 1.68, "DD-r²SCAN": 1.74, "HISS": 1.74, "r²SCAN": 1.6}, "longest_move_of_an_atom_Å": {"HSE06": 0.1, "DD-r²SCAN": 0.11, "HISS": 0.11, "r²SCAN": 0.09}, "part_of_each_relaxation_energy_from_ions_beyond_the_cell_eV": 0.28, "states": [{"charge": 1, "net_spin_μB": 0, "structure_in_HSE06": "One W lies on a 7-fold site of Hf, with 7 O at 1.87 to 2.17 Å. One Al lies 0.33 Å from a 7-fold site of Hf, with 6 O at 1.84 to 2.36 Å. Those two atoms are 3.86 Å apart.", "relaxation_energy_eV": {"HSE06": 0.9, "DD-r²SCAN": 0.94, "HISS": 0.98, "r²SCAN": 0.83}, "phonon_energy_meV": {"HSE06": 43, "DD-r²SCAN": 43, "HISS": 45, "r²SCAN": 43}, "Huang_Rhys_factor": {"HSE06": 18.0, "DD-r²SCAN": 19.0, "HISS": 19.0, "r²SCAN": 16.0}}, {"charge": 0, "net_spin_μB": 1, "structure_in_HSE06": "One W lies on a 7-fold site of Hf, with 7 O at 1.93 to 2.20 Å. One Al lies on a 7-fold site of Hf, with 6 O at 1.85 to 2.19 Å. Those two atoms are 3.81 Å apart.", "relaxation_energy_eV": {"HSE06": 0.92, "DD-r²SCAN": 0.96, "HISS": 1.0, "r²SCAN": 0.84}, "phonon_energy_meV": {"HSE06": 43, "DD-r²SCAN": 43, "HISS": 44, "r²SCAN": 43}, "Huang_Rhys_factor": {"HSE06": 18.0, "DD-r²SCAN": 19.0, "HISS": 20.0, "r²SCAN": 17.0}}], "electron_capture": {"reaction": "Al_Hf–W_Hf(+1) + e⁻ → Al_Hf–W_Hf(0)", "centre": "attractive", "energy_released_eV": {"HSE06": 2.54, "DD-r²SCAN": 3.07, "HISS": 3.04, "r²SCAN": 2.02}, "barrier_rests_on_an_extended_curve_in": "r²SCAN", "Marcus's_barrier_eV": {"HSE06": 0.73, "DD-r²SCAN": 1.19, "HISS": 1.06, "r²SCAN": 0.42}, "emitted_light_eV": {"HSE06": 1.62, "DD-r²SCAN": 2.11, "HISS": 2.04, "r²SCAN": 1.17}, "its_width_at_0_K_eV": {"HSE06": 0.53, "DD-r²SCAN": 0.54, "HISS": 0.56, "r²SCAN": 0.51}, "absorbed_light_that_frees_the_carrier_eV": {"HSE06": 3.45, "DD-r²SCAN": 4.01, "HISS": 4.02, "r²SCAN": 2.85}, "doubts_on_the_cross_section": "An attractive centre often captures much faster through its hydrogen-like states.", "direct_multiphonon_cross_section_at_300_K_cm²": {"HSE06": 5.1e-20, "DD-r²SCAN": 2.3e-23, "HISS": 1.8e-22, "r²SCAN": 1.4e-17}, "its_range_among_the_hybrids_in_decades": 3.3, "in_HSE06": {"coupling_eV_per_u½Å": 0.028, "coupling_taken_at": "Al_Hf–W_Hf(0)", "Sommerfeld_factor_at_300_K": 10.0, "coefficient_at_300_K_cm³_per_s": 4.8e-13, "cross_section_cm²": {"150 K": 1.7e-20, "450 K": 2.7e-19}, "its_activation_energy_near_300_K_eV": 0.08}}, "hole_capture": {"reaction": "Al_Hf–W_Hf(0) + h⁺ → Al_Hf–W_Hf(+1)", "centre": "neutral", "energy_released_eV": {"HSE06": 3.18, "DD-r²SCAN": 3.51, "HISS": 3.53, "r²SCAN": 2.57}, "Marcus's_barrier_eV": {"HSE06": 1.41, "DD-r²SCAN": 1.73, "HISS": 1.63, "r²SCAN": 0.89}, "emitted_light_eV": {"HSE06": 2.27, "DD-r²SCAN": 2.57, "HISS": 2.55, "r²SCAN": 1.74}, "its_width_at_0_K_eV": {"HSE06": 0.52, "DD-r²SCAN": 0.53, "HISS": 0.54, "r²SCAN": 0.5}, "absorbed_light_that_frees_the_carrier_eV": {"HSE06": 4.1, "DD-r²SCAN": 4.47, "HISS": 4.54, "r²SCAN": 3.41}, "doubts_on_the_cross_section": "In HSE06 the capture releases over three times its relaxation energy, where one vibration gives far too little, and other routes usually take over. The coupling along the line is very weak, as it is where symmetry forbids it, so other vibrations, or a band just past the edge, may carry the capture.", "direct_multiphonon_cross_section_at_300_K_cm²": {"HSE06": "under 1e-24", "DD-r²SCAN": "under 1e-24", "HISS": "under 1e-24", "r²SCAN": 1.3e-24}, "in_HSE06": {"coupling_eV_per_u½Å": 0.0022, "coupling_taken_at": "Al_Hf–W_Hf(+1)", "Sommerfeld_factor_at_300_K": 1.0}}, "agreement_between_methods": {"the_level_lies": {"in the gap's upper half": "HSE06, DD-r²SCAN, HISS and r²SCAN"}, "the_lower_barrier_on_the_curves_is": {"the electron's": "HSE06, DD-r²SCAN, HISS and r²SCAN"}, "the_electron's_capture_is": {"inverted": "HSE06, DD-r²SCAN, HISS and r²SCAN"}, "the_hole's_capture_is": {"inverted": "HSE06, DD-r²SCAN, HISS and r²SCAN"}, "range_of_λ_among_the_hybrids_as_percent_of_its_mean": 8}, "atoms_in_HSE06": {"orbital_that_takes_the_carrier": "By Löwdin's projections at x = 0.5 and one k-point, which can make like atoms differ, it has 66% on W1 (mostly d), and 1% on the half of the atoms that is furthest from the defect.", "bonds_and_near_distances_that_change_most_Å_from_+1_to_0": ["O10–Al1 2.356 → 2.194", "Hf2–O3 2.296 → 2.175", "O3–W1 1.870 → 1.956", "O10–W1 2.073 → 2.157", "O6–Hf3 2.169 → 2.093", "Hf1–O4 2.234 → 2.164"], "columns": "atom | place at x = 0, in Å from the defect's middle | move to x = 1, in Å | moments at x = 0 and 1, in μB | Bader charges likewise", "nearest_atoms": ["W1 | -0.97 -0.21 -1.65 | 0.00 0.01 -0.02 | 0.00 0.75 | 3.23 2.88", "Al1 | 0.97 0.21 1.65 | -0.02 -0.05 -0.07 | 0.00 0.00 | 2.59 2.59", "O1 | 2.48 -0.85 1.67 | 0.01 -0.02 0.00 | 0.00 0.00 | -1.46 -1.46", "O2 | 1.58 0.86 3.28 | -0.01 -0.01 -0.04 | 0.00 0.00 | -1.45 -1.44", "O3 | -0.55 1.24 -0.54 | -0.04 0.09 0.03 | 0.00 0.04 | -1.22 -1.29", "O4 | -2.09 -1.58 -1.02 | 0.02 -0.04 0.05 | 0.00 0.03 | -1.23 -1.28", "O6 | -2.60 0.79 -1.95 | -0.03 0.08 -0.02 | 0.00 0.03 | -1.25 -1.29", "O7 | -0.62 1.27 2.21 | -0.02 -0.01 0.01 | 0.00 0.00 | -1.49 -1.48", "O8 | 0.48 -1.26 -2.56 | 0.03 -0.02 -0.04 | 0.00 0.02 | -1.32 -1.35", "O9 | -1.67 -0.83 -3.48 | -0.01 -0.01 -0.01 | 0.00 0.01 | -1.30 -1.31", "O10 | 0.09 -1.09 -0.11 | 0.05 0.03 0.06 | 0.00 0.02 | -1.34 -1.39", "O11 | -0.18 -1.29 2.52 | -0.01 -0.01 0.02 | 0.00 0.00 | -1.46 -1.46", "O12 | 0.05 1.23 -2.91 | 0.04 0.04 -0.02 | 0.00 0.02 | -1.36 -1.37", "Hf1 | -1.33 -2.31 0.94 | 0.00 0.02 0.00 | 0.00 0.01 | 2.78 2.77", "Hf2 | -1.40 2.77 0.94 | 0.01 -0.02 -0.02 | 0.00 0.01 | 2.78 2.78", "Hf3 | -3.87 2.39 -1.22 | 0.01 0.00 -0.01 | 0.00 0.01 | 2.78 2.77"]}, "curves_in_HSE06": {"columns": "x | Q in u½Å | the cell's energy in eV above its own minimum, of Al_Hf–W_Hf(+1) | of Al_Hf–W_Hf(0). Brackets mark a point that the curve leaves out, as one charge's electrons are changing their state there or before it, and a dash one that wasn't obtained.", "points": ["-1.95 | -3.28 | 2.612 | –", "-1.45 | -2.43 | 1.409 | (3.766)", "-0.47 | -0.79 | 0.144 | 1.381", "0.00 | 0.00 | 0.000 | 0.636", "0.25 | 0.42 | 0.039 | 0.357", "0.50 | 0.84 | 0.157 | 0.159", "0.75 | 1.26 | 0.350 | 0.040", "1.00 | 1.68 | 0.619 | 0.000", "1.47 | 2.47 | 1.323 | 0.141", "1.97 | 3.31 | 2.362 | 0.603", "2.47 | 4.15 | 3.713 | 1.406", "2.99 | 5.02 | 5.438 | 2.612"]}, "host_crystal": {"primitive_cell_Å": ["5.1136 0.0000 -0.0068", "0.0000 5.1816 0.0000", "-0.8647 0.0000 5.2237"], "supercell_matrix": [[-1, 2, -1], [1, 2, 1], [2, -1, -1]], "nearest_image_Å": 12.4, "means_over_directions_in_r²SCAN": {"optical_permittivity": 4.55, "static_permittivity": 17.6, "mean_longitudinal_optical_phonon_meV": 83}, "masses_of_one_band_and_valley_in_HSE06": {"electron": {"density_of_states": 1.6, "harmonic_mean": 1.3}, "hole": {"density_of_states": 3.1, "harmonic_mean": 2.7}}}, "notes_on_the_results": {"notes_with_values_in_HSE06_unless_they_name_another_method": ["This Al_Hf–W_Hf(+1) lies 0.05 eV above the lowest that was found at that charge. The level between the two charges' lowest states is at 3.23 eV from the valence band's edge.", "When the lowest Al_Hf–W_Hf(+1) was given an electron, it relaxed to a state 0.06 eV above the lowest Al_Hf–W_Hf(0)."]}, "run_times": ["HSE06 relaxation and search for lower electronic states in our DFT code, 4 runs (144 atoms): 31 to 79 s each on one H100.", "HSE06 in our DFT code: both charges' relaxations, the points of both curves, and the searches for lower electronic states (144 atoms): 261 s on one H100.", "HSE06 relaxation of the perfect supercell, and band edges in the primitive cell, in our DFT code (144 atoms): 19 s on one H200.", "HSE06 electron–phonon couplings with the band edges in our DFT code (144 atoms): 171 s on one H100.", "DD-r²SCAN in our DFT code: both charges' relaxations, the points of both curves, and the searches for lower electronic states (144 atoms): 373 s on one H100.", "DD-r²SCAN relaxation of the perfect supercell, and band edges in the primitive cell, in our DFT code (144 atoms): 17 s on one H200.", "HISS in our DFT code: both charges' relaxations, the points of both curves, and the searches for lower electronic states (144 atoms): 437 s on one H100.", "HISS relaxation of the perfect supercell, and band edges in the primitive cell, in our DFT code (144 atoms): 49 s on one H200.", "r²SCAN in our DFT code: both charges' relaxations, the points of both curves, and the searches for lower electronic states (144 atoms): 1,175 s on 32 vCPUs (Intel Xeon 6975P-C).", "r²SCAN relaxation of the perfect supercell, and band edges in the primitive cell, in our DFT code (144 atoms): 20 s on 32 vCPUs (AMD EPYC)."]}